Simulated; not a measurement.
{"formula": "LuCu2", "space_group": "Imma", "property": "relaxed structure and formation energy", "method": {"name": "r²SCAN", "program": "dft", "known_error": "On alloys and other crystals with few anions or none in our tests, it missed measured formation enthalpies by 0.05 eV per atom and volumes by 1.5% on average. Its competing phases and elements may have used one too. Put on one zero, their energies agreed within 0.13 meV per atom in nine of ten, but about one magnetic run in fifty ended in another state."}, "notes": ["A learned potential took the relaxation's first steps, and DFT finished it. No distortion of lower symmetry was looked for, except any that an order of spins or orbitals brings, so the crystal may be unstable against one.", "The hull is built from a list of measured and predicted phases of these elements, in the same method. Most of those were relaxed by a learned potential and then loosely by DFT, which in a few left the potential's cell as it was.", "In our tests the cohesive energies of 22 transition metals missed by 0.4 eV per atom on average, and a compound carries its elements' errors in proportion.", "The states at the Fermi level are averaged over about 0.1 eV.", "The formation energy is relative to hcp Lu (ferromagnetic in r²SCAN, unlike the real metal; the moments lower it by about 25 meV per atom) and fcc Cu."], "structure": {"cell": {"a": 4.231, "b": 6.594, "c": 7.133}, "sites": [["Lu", "4e", 0, 0.25, 0.0474], ["Cu", "8h", 0, 0.0533, 0.6648]], "relaxed_in": "r²SCAN", "before_relaxation": {"source": "a calculated one from the Materials Project", "space_group": "Imma", "cell": {"a": 4.22, "b": 6.558, "c": 7.161}, "sites": [["Lu", "4e", 0, 0.25, 0.0476], ["Cu", "8h", 0, 0.0525, 0.6635]]}}, "values": {"formation_energy_eV_per_atom": -0.266, "energy_above_hull_meV_per_atom": 0, "cohesive_energy_eV_per_atom": 4.31, "band_gap_eV": 0.0, "states_at_fermi_level_per_eV_per_atom": 0.51, "unenhanced_sommerfeld_coefficient_mJ_per_K2_per_mol_of_atoms": 1.21, "density_g_per_cm3": 10.08, "volume_Å3_per_atom": 16.58, "magnetic_order": "none", "dimensions_of_bonding": 3, "is_polar": false, "nearest_neighbours_Å": {"Cu–Cu": 2.44, "Lu–Cu": 2.87}, "neighbours": {"Lu": "12 Cu at 2.87 to 3.03 Å and 4 Lu (2 at 3.37 and 2 at 3.58 Å)", "Cu": "4 Cu (2 at 2.44, 1 at 2.45 and 1 at 2.59 Å) and 6 Lu at 2.87 to 3.03 Å"}, "lowest_mixture_of_other_formulas": [{"formula": "LuCu4", "space_group": "C2/m", "share_of_atoms": 0.556, "formation_energy_eV_per_atom": -0.222, "structure_is_by_analogy": true}, {"formula": "LuCu", "space_group": "Pm-3m", "share_of_atoms": 0.444, "formation_energy_eV_per_atom": -0.278, "structure_is_by_analogy": true}], "energy_above_that_mixture_meV_per_atom": -19}, "measured": ["The measured Sommerfeld coefficient is 5.7 mJ/K² per mole of formula units, from 1.5 to 300 K, from the heat capacity, on a polycrystal (Vejpravová et al., Acta Physica Polonica B, 2003).", "Measured: Sommerfeld coefficient 1.9 mJ/(K² mol of atoms) (from 1.5 to 300 K, from the heat capacity, on a polycrystal)."], "notes_on_the_results": {"notes": ["Learned potentials relaxed some other structures of this formula and put them higher, and DFT didn't calculate them, so one may still be lower. The nearest are in space groups P6/mmm and I4/mmm, and are estimated to lie about 35 and 60 meV per atom higher.", "The relaxed crystal is itself among the listed phases, one from the Materials Project, and the Materials Project or the COD lists a sample in its space group.", "No lower state came from starting with parallel or opposed spins."]}, "run_times": {"relaxation_and_ground_state": ["r²SCAN single point, 9 runs: from 10 s (6 atoms, 96 k-points, spin-polarised) to 43 s (12 atoms, 180 k-points, spin-polarised, light settings) on 4 vCPUs (AMD EPYC), summing to 3.1 min.", "r²SCAN single point, 2 runs (12 atoms, 180 k-points, spin-polarised, light settings): 14 to 16 s each on 16 vCPUs (AMD EPYC).", "r²SCAN relaxation (6 atoms, 384 k-points, 6 steps): 23 s on 4 vCPUs (AMD EPYC).", "r²SCAN relaxation (6 atoms, 1,008 k-points, 5 steps): 13 s on 16 vCPUs (AMD EPYC).", "r²SCAN single point with band energies (6 atoms, 500 k-points, bands at 356 k-points): 10 s on 16 vCPUs (AMD EPYC).", "Together these used 28 vCPU-minutes."]}}